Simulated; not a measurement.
{"formula": "Sr3BN3", "space_group": "P4/mmm", "property": "band gap under pressure", "method": {"name": "r²SCAN, from cells of slightly less and more volume with the shape and atoms relaxed, at 0 K", "program": "dft", "known_error": "In our tests of r²SCAN on nine mostly stiff crystals without moments, the gap's dE/d ln V was on average 1.0 eV from the measured one and its dE/dP 7 meV per GPa, though a soft crystal's error per GPa can be many times that."}, "structure": {"cell": {"a": 3.825, "c": 8.395}, "sites": [["Sr", "1a", 0, 0, 0], ["Sr", "2h", 0.5, 0.5, 0.2858], ["B", "1b", 0, 0, 0.5], ["N", "1c", 0.5, 0.5, 0], ["N", "2g", 0, 0, 0.3392]], "relaxed_in": "r²SCAN", "starting_structure": "a calculated one from the Open Quantum Materials Database"}, "values": {"gap_slope_with_pressure_meV_per_GPa": 20.8, "gap_slope_with_log_volume_eV": -1.5, "least_direct_gap_slope_with_log_volume_eV": -1.55, "hydrostatic_bulk_modulus_GPa": 72.3}, "ground_state": {"method": "r²SCAN", "program": "dft", "energy_above_hull_meV_per_atom": 0, "band_gap_eV": 0.88, "magnetic_order": "none"}, "notes_on_the_results": {"notes": ["With 2% less and more volume (steps of 0.02 in ln V), and the shape and atoms relaxed, the pressure changes by +1.51 and −1.38 GPa, which is a bulk modulus of 72.3 GPa. Each 1% of volume changes a by 0.33% and c by 0.33%.", "The r²SCAN gap changes by +31 meV when squeezed and by −29 meV when stretched, so dE/d ln V is −1.50 eV and dE/dP is 20.8 meV per GPa.", "The least direct gap changes by +32 meV when squeezed and by −30 meV when stretched, so its dE/d ln V is −1.55 eV and its dE/dP is 21.4 meV per GPa.", "The remaining notes are on the crystal's structure and ground state.", "At its size, the gap in r²SCAN is typically 20 to 40% too narrow, by our tests, and can be under half the real one."]}, "run_times": {"this_property": ["r²SCAN relaxation in a fixed cell, 5 runs (7 atoms, 294 k-points): from 8 s (3 steps) to 14 s (4 steps) on 4 vCPUs (AMD EPYC), summing to 53 s.", "r²SCAN single point with band energies, 3 runs (7 atoms, 192 k-points, bands at 27 k-points): 6 to 7 s each on 4 vCPUs (AMD EPYC), summing to 20 s.", "Together these used 4.9 vCPU-minutes."]}}